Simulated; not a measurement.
{"fragment": "IrF6", "formula": "IrF6", "covered_by": "NH*, 8 in the cell, or 7.3 a nm²", "face": "Ir(211)", "about": "Part of a network of reactions for the thermal atomic layer deposition of Ir on itself. The slab was cut from the crystal at rev-vdW-DF2's lattice (a = 3.859 Å), and is 8.5 Å thick, with its lowest 50% of atoms held. It has (111) terraces three atoms wide, between (100) steps. In rev-vdW-DF2's tests of this slab with Cl, CO and an adatom, a finer k-mesh than the energies' moved an energy of adsorption by up to 0.008 eV (0.4%), a wider cell (where the site was the same) by 0.009 eV (0.5%), and more held layers by 0.02 eV (1.2%), where the percentages are of those energies' mean size.", "method": "Plane-wave PAW DFT in our DFT code. rev-vdW-DF2 made the structures and vibrations, from starts that learned potentials proposed, and r²SCAN+rVV10, optB88-vdW and RPBE are single points on those structures. optB88-vdW is close kin to rev-vdW-DF2, so their agreement shows little. RPBE has no dispersion, so it binds large fragments too weakly, to the slab and to each other. A star marks what is adsorbed. Energies are electronic, with no zero-point energy unless they say so. PET-MAD ran with D3 dispersion. The slab is Ir72, with its lowest 36 atoms held, in a cell of 1.09 nm² by 27.5 Å, with a dipole correction. Its k-mesh is 2×2 shifted for structures and 3×3 shifted for energies, which are extrapolated from a Gaussian smearing of 0.2 eV. Each energy had a search for lower electronic states. rev-vdW-DF2's also tested for a magnet, and the other methods have spin only where it found one. In a bond or a structure the slab's atoms are marked (s) and the layer's (l), and z is from the slab's highest atom under the layer alone. Atoms count as bonded within 1.22 times the sum of their covalent radii plus 0.1 Å, and hollows of different stacking aren't told apart. Wavenumbers are with the slab held still, so by the reduced mass the stretch of a bond to one of its atoms is too low, by up to about half where that atom is much the lighter. The layer is held still too, so the stretch of a heavy atom's bond to one of its light atoms can be several times too low. The layer's copies are spectators, and whatever the equation names is added to them. Every structure has that same count, which stay whole on the slab but are arranged anew, and its energy is taken against the layer alone, as its own search arranged it, which needn't be the lowest way. What is added can squeeze the spectators into the rest of a small cell, which can cost more than on a wide face at this coverage. Only a metal atom that is added, bare or in a complex, may bond to spectators, and not if one of its ligands is their like. Any other bond to one counts as another species, and so as another step. Whether such a layer would form, or last at a process's temperature, isn't tested here.", "the_layer_alone_in_rev-vdW-DF2": {"copies_by_their_bonds": {"N to 3 Ir": 4, "N to 2 Ir": 4}}, "known_errors": ["Against 9 binding energies of H, O and small molecules on Ru, Rh and Ir, derived from measurements, the mean absolute error was 0.33 eV (29% of the mean size) in rev-vdW-DF2, 0.49 (43%) in r²SCAN+rVV10, 0.33 (29%) in optB88-vdW and 0.29 (25%) in RPBE. In rev-vdW-DF2, all of them were too strong. RPBE's error is mostly that of NH₃ and two alkanes, which it binds too weakly or not at all. In rev-vdW-DF2, 7 differences between them of over 0.2 eV (0.61 on average) were 25% off, and 100% had the right sign. So rev-vdW-DF2 missed our pass mark (0.2 eV and 25%, with differences under 50% off and 85% right in sign). Trends between faces are barely tested. No measured case had a halogen, a precursor or a large ligand, or was on Mo or a compound.", "In all 26 whole reactions that were checked against tabulated enthalpies (of metal halides, carbonyls and RuO₄), all four methods put the way from the gaseous precursor to the film too far uphill, by a mean 1.6 to 1.9 eV a molecule (47% to 57% of the mean size). Their spread doesn't show this error, and how it's shared among the steps is unknown.", "That check is of clean faces. Among spectators only two values were checked, water's binding among O on Ru and CO's barrier to burning among O on Rh (with 0.44 of a layer, against the measured 0.5), and the mean absolute error was 0.18 eV (20% of the mean size) in rev-vdW-DF2, 0.33 (37%) in r²SCAN+rVV10, 0.18 (21%) in optB88-vdW and 0.27 (30%) in RPBE. These are too few for a pass.", "A lower arrangement may exist. A fragment that is no step's reactant has seldom had such a start.", "Of 161 random states and tops on covered faces, a search twice as long from another seed found one lower by over 0.1 eV for 29 (18%), by 1.12 eV at most, and only a higher one for 25. It found one for 1 of the 2 that had none.", "In 14 random cases with no spin in the narrower cells, VASP's r²SCAN+rVV10 gave the saddles' heights over their two ends within 0.008 eV of this program's on average (1.0% of their mean size), and 0.04 eV at worst."], "search": "The learned potential PET-MAD relaxed 56 starts, and then 48 changes to the lowest. The starts brought the free molecule down onto the layer or into a hole in it, or took its poses from the clean face, so a lower form may lie behind a barrier. Another learned potential relaxed the lowest again. DFT relaxed 5 of the proposed structures.", "reaction": "IrF6(g) → IrF6*", "its_energy_eV": {"covered": {"rev-vdW-DF2": -3.2, "r²SCAN+rVV10": -3.43, "optB88-vdW": -3.41, "RPBE": -2.12, "range": "1.31 eV, 43% of their mean size (0.23 eV without RPBE)", "signs": "agree"}}, "entrance": "PET-MAD pressed the molecule through the layer onto the slab and lifted it off in several ways, and DFT relaxed only the highest point of the lowest one or two, with the height of its centre held and springs that keep its bonds from stretching far, which can raise it. A point whose layer then moved by over 0.8 Å is passed over, so the easiest way in may be lower. It lay 4.3 Å from the slab, and at -2.25 eV against the free molecule in rev-vdW-DF2. So no clear barrier over the gas was seen, but the potential may hide one further in. In rev-vdW-DF2 it takes 0.8 eV/Å to hold it there, so it's on a steep slope, and the top lies elsewhere. The layer moved by up to 0.3 Å in that relaxation, so a point further in may lie higher.", "in_rev-vdW-DF2": {"bonded": "no bond to the slab", "bonds_to_the_slab_Å": "none, and the nearest contact is 2.92 Å", "own_bonds_Å": {"Ir1–F2": 1.95, "Ir1–F3": 1.96, "Ir1–F4": 1.95, "Ir1–F5": 1.92, "Ir1–F6": 1.88, "Ir1–F7": 1.96}, "bader_charge_e": -1.33, "bader_charges_e": {"Ir1": 2.19, "F2": -0.61, "F3": -0.6, "F4": -0.6, "F5": -0.61, "F6": -0.5, "F7": -0.6}, "work_function_eV": {"the_layer_alone": 3.69, "with_it": 6.33}, "moment_of_the_cell_μB": 1.46, "wavenumbers_cm-1": "31 37 51 59 74 84 176 194 199 211 229 230 259 264 268 476 494 538 544 545 634", "to_the_nearest_spectators_Å": ["F7–H(l) 1.68", "F3–H(l) 1.72", "F2–H(l) 1.86"], "structure_Å": "Ir1 0.00 0.00 3.19; F2 0.09 1.90 2.80; F3 1.95 -0.10 3.33; F4 -1.91 0.13 2.83; F5 0.23 -0.43 1.34; F6 -0.21 0.37 5.02; F7 -0.09 -1.93 3.50; H(l) -0.30 -2.90 2.16; H(l) 2.71 0.40 1.87; H(l) 1.45 3.03 2.23"}, "notes": ["So that value says nothing of the layer's effect, and isn't given."], "doubts": ["Some of these results are doubtful; see the notes after them."], "notes_on_the_results": {"doubts": ["IrF6* has no bond to the surface, but a Bader charge of -1.33 e in rev-vdW-DF2. The energy of such a transfer of charge depends on the cell's area, and these functionals tend to overstate it."]}, "run_times": ["a search for a fragment's layers with the learned potential PET-MAD (120 atoms): 3,368 s on 16 vCPUs (AMD EPYC).", "anneals by molecular dynamics, and relaxations with a learned potential, and not DFT (88 atoms): 104 s on one shared H100.", "relaxations with a learned potential, and not DFT, 2 runs (88 to 95 atoms): 1 to 2 s each on one shared H100.", "rev-vdW-DF2 relaxation of a slab in our DFT code, 9 runs (88 to 95 atoms): 112 to 1,279 s each on 16 vCPUs (AMD EPYC, Intel Xeon).", "rev-vdW-DF2 single point on a slab in our DFT code, with a search for lower electronic states, 7 runs (88 to 95 atoms): 59 to 1,084 s each on 16 vCPUs (AMD EPYC, Intel Xeon).", "a search for a fragment's poses with the learned potential PET-MAD (79 atoms): 738 s on 16 vCPUs (AMD EPYC).", "a search for a fragment's poses among spectators with the learned potential PET-MAD (95 atoms): 1,136 s on 16 vCPUs (Intel Xeon).", "r²SCAN+rVV10 single point on a slab in our DFT code, with a search for lower electronic states, 4 runs (88 to 95 atoms): 274 to 1,659 s each on 16 vCPUs (Intel Xeon).", "optB88-vdW single point on a slab in our DFT code, with a search for lower electronic states, 4 runs (88 to 95 atoms): 70 to 609 s each on 16 vCPUs (AMD EPYC, Intel Xeon).", "RPBE single point on a slab in our DFT code, with a search for lower electronic states, 4 runs (88 to 95 atoms): 48 to 651 s each on 16 vCPUs (AMD EPYC, Intel Xeon).", "rev-vdW-DF2 force constants of an adsorbate by finite differences in our DFT code, 2 runs (95 atoms): 1,178 to 1,890 s each on 16 vCPUs (AMD EPYC, Intel Xeon).", "rev-vdW-DF2 relaxation with a molecule's height held in our DFT code, with the learned potential PET-MAD choosing the steps, 2 runs (95 atoms): 455 to 500 s each on 16 vCPUs (AMD EPYC, Intel Xeon)."]}